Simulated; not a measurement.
{"formula": "BaAuS6", "space_group": "P-1", "property": "relaxed structure and formation energy", "method": {"name": "r²SCAN+rVV10", "program": "dft", "known_error": "On layered crystals in our tests, it missed measured formation enthalpies by 0.08 eV per atom and volumes by 1.9% on average. Its competing phases and elements may have used any of our builds. Put on one zero, their energies agreed within 0.13 meV per atom in nine of ten, but about one magnetic run in fifty ended in another state."}, "notes": ["The values with spin–orbit coupling rest on a further run, with no atom moved and the spins started along c. All the others leave it out.", "The hull is built from a list of measured and predicted phases of these elements, in the same method. Most of those were relaxed by a learned potential and then loosely by DFT, which in a few left the potential's cell as it was.", "In our tests the cohesive energies of 22 transition metals missed by 0.4 eV per atom on average, and a compound carries its elements' errors in proportion.", "A label such as S1 counts that element's sites, in the structure's order.", "The formation energy is relative to bcc Ba, fcc Au and orthorhombic S₈.", "Our list of phases has no other structure of this formula, so none was compared.", "Its gap is called direct or indirect in the zone of the magnetic cell, which is twice as large as the crystal's primitive cell and folds its bands.", "r²SCAN+rVV10 can choose the wrong magnetic order, or give one to a crystal that really has none."], "caution": "Some of these results are doubtful; see the notes after them.", "structure": {"cell": {"a": 5.642, "b": 6.022, "c": 6.286, "alpha": 108.86, "beta": 104.1, "gamma": 92.04}, "sites": [["Ba", "1a", 0, 0, 0], ["Au", "1e", 0.5, 0.5, 0], ["S", "2i", 0.1504, 0.561, 0.1517], ["S", "2i", 0.2813, 0.1584, 0.6624], ["S", "2i", 0.4134, 0.8661, 0.7003]], "relaxed_in": "r²SCAN+rVV10", "before_relaxation": {"source": "a calculated one from the Alexandria database", "space_group": "P-1", "cell": {"a": 5.814, "b": 6.161, "c": 6.382, "alpha": 105.63, "beta": 98.84, "gamma": 92.05}, "sites": [["Ba", "1a", 0, 0, 0], ["Au", "1e", 0.5, 0.5, 0], ["S", "2i", 0.1348, 0.5466, 0.138], ["S", "2i", 0.326, 0.1701, 0.6624], ["S", "2i", 0.4546, 0.89, 0.7088]]}}, "values": {"formation_energy_eV_per_atom": -0.585, "energy_above_hull_meV_per_atom": 97, "cohesive_energy_eV_per_atom": 3.65, "band_gap_eV": 0.07, "gap_is_direct": false, "least_direct_gap_eV": 0.37, "density_g_per_cm3": 4.5, "volume_Å3_per_atom": 24.31, "magnetic_order": "antiferromagnetic", "kind_of_order_is_decided_in_this_method": true, "net_moment_μB_per_formula_unit": 0.0, "formation_energy_with_spin_orbit_eV_per_atom": -0.589, "band_gap_with_spin_orbit_eV": 0.08, "dimensions_of_bonding": 2, "is_polar": false, "nearest_neighbours_Å": {"S–S": 2.0, "Au–S": 2.38, "Ba–S": 3.16}, "neighbours": {"Ba": "12 S (10 at 3.16 to 3.31 and 2 at 3.86 Å) [2 more S at 4.39 Å]", "Au": "4 S (2 at 2.38 and 2 at 2.44 Å) [AuS₄ square, angles 87 to 93°]", "S1": "1 S at 2.12 Å, 1 Au at 2.38 Å (S–S–Au 103°) and 2 Ba at 3.16 and 3.22 Å", "S2": "1 S at 2.00 Å, 1 Au at 2.44 Å (S–S–Au 109°) and 2 Ba at 3.28 and 3.86 Å", "S3": "1 S at 2.00 Å and 2 Ba at 3.31 Å"}, "lowest_mixture_of_other_formulas": [{"formula": "BaS3", "space_group": "P-42_1m", "share_of_atoms": 0.5, "formation_energy_eV_per_atom": -1.321, "structure_is_from": "the Materials Project"}, {"formula": "AuS", "space_group": "C2/m", "share_of_atoms": 0.25, "formation_energy_eV_per_atom": -0.089, "structure_is_from": "our own calculations"}, {"formula": "S", "share_of_atoms": 0.25}], "energy_above_that_mixture_meV_per_atom": 97}, "notes_on_the_results": {"notes": ["DFT reaches this structure both by itself and after a learned potential has taken the relaxation's first steps. No distortion of lower symmetry was looked for, except any that an order of spins or orbitals brings, so the crystal may be unstable against one.", "Through its 12 S, Ba shares edges with 6 Ba and 2 Au, and corners with 4 Au. Through its 4 S, Au shares edges with 2 Ba, and corners with 4 Ba.", "The strongest bonds, judged by their lengths, form layers, and the shortest contact between those is S–S at 3.15 Å.", "Only some starts reach its moments, and DFT often gives such a metal moments that the real one lacks, so this one's may not be real.", "Spin–orbit coupling changes the gap by at most a third, and on average narrows the direct gaps by under a third of the least one, so the bands are taken not to be inverted by it.", "In r²SCAN+rVV10, a gap as narrow as this crystal's is often half the real one, or less."]}, "run_times": {"relaxation_and_ground_state": ["The learned potential PET-MAD, first guess at the structure, which DFT may not use (8 atoms): 11 s on 4 vCPUs (AMD EPYC).", "r²SCAN+rVV10 single point, 2 runs (8 atoms, 48 k-points, spin-polarised): 15 to 19 s each on 4 vCPUs (AMD EPYC).", "r²SCAN+rVV10 single point, 11 runs (light settings): from 4 s (8 atoms, 180 k-points) to 23 s (16 atoms, 105 k-points, spin-polarised) on 16 vCPUs (AMD EPYC), summing to 2.3 min.", "r²SCAN+rVV10 relaxation, 9 runs: from 9 s (8 atoms, 96 k-points, 6 steps) to 57 s (8 atoms, 490 k-points, spin-polarised, 6 steps) on 16 vCPUs (AMD EPYC), summing to 5.2 min.", "r²SCAN+rVV10 single point with band energies, 4 runs (16 atoms, spin-polarised): from 16 s (80 k-points, bands at 15 k-points) to 58 s (240 k-points, bands at 321 k-points) on 16 vCPUs (AMD EPYC), summing to 2.7 min.", "r²SCAN+rVV10+SOC single point with band energies, 2 runs (16 atoms, 80 k-points): 51 s (bands at 15 k-points) and 55 s (with a search for the band edges over many further k-points) on 16 vCPUs (AMD EPYC).", "Together these used 3.2 vCPU-hours."]}}